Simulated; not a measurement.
{"formula": "Rb3LuCl6", "space_group": "R-3", "property": "refractive index and optical absorption", "method": {"name": "r²SCAN+rVV10 by independent particles, moved to HSE06's gap, without excitons, local fields, phonons or spin–orbit coupling", "program": "dft", "known_error": "In our tests on 54 crystals with direct gaps over 1.2 eV, it missed the refractive index measured below the gap by 3% on average, while Abbe numbers were about a quarter too high, and absorption near the edge was often only half the measured."}, "notes": ["The onsets rest on HSE06's gap, which is too narrow in such halides, and leave out excitons, which lower a real edge and so take back part of that error. In our tests on five, that gap lay from 1.5 eV under the measured edge of absorption to 0.3 above it.", "The remaining notes are on the crystal's structure and ground state.", "The gap of a halide in r²SCAN+rVV10 is typically 25 to 35% too narrow, by our tests."], "values": {"refractive_index_at_long_wavelengths": 1.61, "electronic_permittivity": 2.58, "refractive_index_at_589_nm": 1.63, "refractive_index_at_589_nm_by_polarisation": {"across c": 1.63, "along c": 1.62}, "birefringence_at_long_wavelengths": 0.006, "birefringence_at_589_nm": 0.007, "abbe_number": 46, "onset_of_direct_absorption_at_1_per_μm_eV": 6.63, "onset_above_band_gap_eV": 0.11, "onset_of_direct_absorption_at_10_per_μm_eV": 7.2, "direct_absorption_at_589_nm_per_μm": 0, "efficiency_of_an_ideal_solar_cell_0.5_μm_thick_by_direct_absorption_percent": 0.0}, "structure": {"cell": {"a": 8.02, "c": 17.929}, "sites": [["Rb", "3a", 0, 0, 0], ["Rb", "6c", 0, 0, 0.2642], ["Lu", "3b", 0, 0, 0.5], ["Cl", "18f", 0.0441, 0.282, 0.5831]], "relaxed_in": "r²SCAN+rVV10", "starting_structure": "a calculated one from the Alexandria database"}, "ground_state": {"method": "r²SCAN+rVV10", "program": "dft", "energy_above_hull_meV_per_atom": 35, "magnetic_order": "none"}, "notes_on_the_results": {"notes": ["Every transition is moved up by 0.81 eV, which makes the least direct gap 6.52 eV, as in HSE06. That is also its band gap.", "The transition across r²SCAN+rVV10's least direct gap, at Γ, is allowed: its Kane energy 2|p|²/m is 1.10 eV, as a mean over polarisations (0.00 across c and 3.3 along c). Another strong transition lies only 0.12 eV higher, and isn't counted.", "Some polarisation reaches 1 per μm at 6.56 eV, and at 6.64 eV all of them do, a spread of 0.08 eV. By axis, it is first reached at 6.64 eV across c and 6.56 eV along c.", "Up to 14 eV, the mean ε₂, smoothed by 0.1 eV, has peaks of 4.8 at 7.7 eV and 3.8 at 10.2 eV.", "The remaining notes are on the crystal's structure and ground state.", "The crystal lies 35 meV per atom above another structure of this formula, one from the Materials Project in space group C2/c."]}, "run_times": {"this_property": ["HSE06 single point with band energies (10 atoms, 3×3×3 k-mesh, bands at 3 k-points): 19 s on 16 vCPUs (Intel Xeon).", "r²SCAN+rVV10 single point with independent-particle optics (10 atoms, 4×4×4 k-mesh, 115 bands, k·p interpolation between the k-points): 55 s on 4 vCPUs (Intel Xeon).", "r²SCAN+rVV10 single point with independent-particle optics (10 atoms, 4×4×4 k-mesh, 1 k-point for the optics, 41 empty bands): 38 s on 4 vCPUs (Intel Xeon).", "Together these used 11 vCPU-minutes."]}}